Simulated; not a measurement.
{"formula": "Ni5PtSe8", "space_group": "F-43m", "property": "magnetic ground state among collinear orders", "method": {"name": "r²SCAN", "program": "dft", "known_error": "On metals of V to Ni other than oxides and halides in our tests, it told rightly whether a magnet has a net moment or is an antiferromagnet in 82 of 96, made strong magnets' net moments 14% too large on average, and gave moments to 13 of 22 that have no magnetic order. Its competing phases and elements may have used any of our builds. Put on one zero, their energies agreed within 0.13 meV per atom in nine of ten, but about one magnetic run in fifty ended in another state."}, "notes": ["The moments are spins alone, and a site's is that within a sphere whose radius is about 0.4 of its atom's shortest bond.", "A label such as Ni1 counts that element's sites, in the structure's order.", "The values with spin–orbit coupling rest on a further run, with no atom moved and the spins started along c. All the others leave it out.", "The polarisation is averaged over about 0.1 eV.", "Moments that are too large can reverse the polarisation's sign, as they do in iron.", "In our tests r²SCAN made most magnetic metals' net moments too large, a few by over half. A weak moment can be several times too large, and even a large one may not be real.", "Without a U, r²SCAN can turn an insulating sulfide or selenide with moments into a metal, as r²SCAN did GaV₄S₈ in our tests, though most such metals had no gap in HSE06 either."], "caution": "Some of these results are doubtful; see the notes after them.", "structure": {"cell": {"a": 10.038}, "sites": [["Ni", "4a", 0, 0, 0], ["Ni", "16e", 0.626, 0.626, 0.626], ["Pt", "4c", 0.25, 0.25, 0.25], ["Se", "16e", 0.3884, 0.3884, 0.3884], ["Se", "16e", 0.8667, 0.8667, 0.8667]], "relaxed_in": "r²SCAN", "starting_structure": "a calculated one from the Alexandria database"}, "values": {"magnetic_order": "ferrimagnetic", "kind_of_order_is_decided_in_this_method": true, "net_moment_μB_per_formula_unit": 0.73, "magnetisation_T": 0.034, "site_moments_μB": {"Ni1": -0.33, "Ni2": 0.33, "Pt": -0.09}, "spin_polarisation_at_fermi_level_percent": 28, "with_spin_orbit": {"sizes_of_spin_moments_μB": {"Ni": 0.36}, "net_spin_moment_μB_per_formula_unit": 0.85}, "without_it_on_the_same_k_points": {"sizes_of_spin_moments_μB": {"Ni": 0.36}, "net_spin_moment_μB_per_formula_unit": 0.87}, "list_of_orders": [{"order": "no moments", "energy_meV_per_magnetic_atom": 0}, {"order": "the ground state's order (spins opposed in all of the Ni1–Ni2 pairs at 4.16 Å)", "energy_meV_per_magnetic_atom": 1.8}]}, "ground_state": {"method": "r²SCAN", "program": "dft", "energy_above_hull_meV_per_atom": 41}, "notes_on_the_results": {"notes": ["By their coarse meshes of k-points, the list's energies can be several meV off.", "Spins are parallel out to 3.58 Å, and opposed in all of the Ni1–Ni2 pairs at 4.16 Å. DFT often gives a metal weak moments that the real one lacks, so this one's may not be real.", "This is the lowest state found from six collinear starts. The list's distances and energies, per Ni, are from rougher runs with fewer k-points, on the structure relaxed from parallel spins. With the full k-points, and relaxed only where that promised a gain, this state lies 4.9 meV per Ni below the state without moments. Relaxing this order promised next to no gain, so its structure is the one to which the parallel start relaxed."]}}